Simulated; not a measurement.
{"formula": "CaAl2Si3O10", "space_group": "Cc", "property": "spin–orbit splittings at the band edges", "method": {"name": "r²SCAN with spin–orbit coupling", "program": "dft", "known_error": "In our tests on 11 semiconductors with no atom heavier than tellurium, r²SCAN's split-off energies were typically 5% under the measured ones (in Carrier and Wei, arXiv:cond-mat/0403409), while its gaps are usually too narrow, and its spin splittings have had only one test against measurement (Sakano et al., arXiv:1205.3005)."}, "notes": ["The bands, and so the gap, were made self-consistent with spin–orbit coupling, with no atom moved.", "Coordinates of k are in the reciprocal axes of the conventional cell.", "The remaining notes are on the crystal's structure and ground state.", "The gap in r²SCAN is typically 20 to 30% too narrow, by our tests."], "structure": {"cell": {"a": 6.537, "b": 16.21, "c": 8.981, "beta": 106.39}, "sites": [["Ca", "4a", 0, 0.1147, 0], ["Al", "4a", 0.0192, 0.4001, 0.3693], ["Al", "4a", 0.371, 0.151, 0.4375], ["Si", "4a", 0.0735, 0.1129, 0.6615], ["Si", "4a", 0.191, 0.4884, 0.1134], ["Si", "4a", 0.1971, 0.2657, 0.1932], ["O", "4a", 0.028, 0.4359, 0.981], ["O", "4a", 0.0323, 0.2621, 0.0202], ["O", "4a", 0.1007, 0.3037, 0.3236], ["O", "4a", 0.1616, 0.4146, 0.5656], ["O", "4a", 0.1775, 0.1408, 0.5326], ["O", "4a", 0.1761, 0.463, 0.2827], ["O", "4a", 0.2411, 0.0949, 0.8323], ["O", "4a", 0.2567, 0.1691, 0.2361], ["O", "4a", 0.4097, 0.3203, 0.1995], ["O", "4a", 0.4429, 0.4744, 0.1106]], "relaxed_in": "r²SCAN", "starting_structure": "a calculated one from the Open Quantum Materials Database"}, "values": {"r²SCAN_gap_without_the_coupling_eV": 5.38, "r²SCAN_gap_with_the_coupling_eV": 5.38, "valence_top_at": "near k = (0.42, 0.08, 0)", "conduction_bottom_at": "Γ", "valence_spin_splitting_meV": 1, "valence_spin_splitting_coefficient_α_eV_Å": "under 0.05", "conduction_spin_splitting_meV": 0, "conduction_spin_splitting_coefficient_α_eV_Å": "under 0.05"}, "ground_state": {"method": "r²SCAN", "program": "dft", "energy_above_hull_meV_per_atom": 83, "magnetic_order": "none"}, "notes_on_the_results": {"notes": ["Without the coupling, neither edge is a threefold level that lies clear of the other bands, so no split-off energy is given.", "Spins at the valence edge: the band's two branches lie within 1 meV of each other. Near the zone-boundary point k = (0.5, 0.5, 0) they have no splitting that is linear in k, or one with a coefficient under 0.05 eV Å.", "Spins at the conduction edge: the band's two branches lie within 1 meV of each other. Near Γ they have no splitting that is linear in k, or one with a coefficient under 0.05 eV Å."]}, "run_times": {"this_property": ["r²SCAN+SOC single point with band energies (32 atoms, 24 k-points, with a search for the band edges over many further k-points): 1.7 min on 16 vCPUs (AMD EPYC)."]}}